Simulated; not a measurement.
{"formula": "TaW", "space_group": "Pm-3m", "property": "dilute substitutional solute", "of": {"solute": "Mo"}, "method": {"name": "r²SCAN supercell, relaxed in a fixed cell and corrected for its strain", "program": "dft", "known_error": "In pure non-magnetic metals, plain r²SCAN missed 22 measured heats of solution by 0.13 eV on average and up to 0.5, 32 changes of volume by 0.6 Å³ and up to 3.8, with transition metals' the worst, and 18 bindings with a vacancy by 0.07 eV and up to 0.2, and all three heats at saturation were 0.3 to 0.7 eV too high; no compound was checked."}, "notes": ["One atom of Mo took the place of one of W or Ta in a supercell of 54 atoms that repeats every 9.7 Å, and the atoms were relaxed in the fixed cell. Each of two unlike sites was calculated.", "The values leave out spin–orbit coupling."], "structure": {"cell": {"a": 3.227}, "sites": [["Ta", "1a", 0, 0, 0], ["W", "1b", 0.5, 0.5, 0.5]], "relaxed_in": "r²SCAN", "starting_structure": "a calculated one from the Open Quantum Materials Database"}, "values": {"replaces": "W", "heat_of_solution_from_its_element_eV": -0.37, "chemical_potential_of_the_replaced_atom_for_that_heat_from_its_element_eV": -0.18, "heat_of_solution_at_saturation_eV": 0.06, "change_of_volume_Å3_per_solute_atom": -0.3, "strongest_binding_with_a_neighbouring_vacancy_that_is_not_rare_at_that_chemical_potential_eV": 0.02, "that_vacancy_is_of": "W"}, "ground_state": {"method": "r²SCAN", "program": "dft", "energy_above_hull_meV_per_atom": 9, "magnetic_order": "none"}, "notes_on_the_results": {"notes": ["Its heat of solution on W is −0.37 eV, counted from bcc Mo (space group Im-3m), so dissolving it gives off heat. That is for the growth of the host that favours the solute most, with a chemical potential, counted from the element at 0 K, of −0.18 eV for W, in equilibrium with solid Ta₂W from Alexandria and solid Ta₄W₅ (structure by analogy). The heat would be −0.06 eV on Ta, in the growth that favours each. At saturation the heat on W is 0.06 eV, with chemical potentials, counted from the elements at 0 K, of −0.43 eV for Mo and −0.18 eV for W, in equilibrium with solid Ta₂W from Alexandria, solid Ta₄W₅ (structure by analogy) and solid Ta₃WMo from Alexandria. That heat depends on how stable solid Ta₂W, solid Ta₄W₅ and solid Ta₃WMo really are, for which only a predicted structure was used. The higher the heat at saturation, the less dissolves.", "With the Mo on W, relaxing moves the nearest atoms: 8 Ta by 0.01 Å inwards; 6 W by 0.01 Å outwards. The Mo stays on the site, and as nearest neighbours has 8 Ta at 2.79 Å and 6 W at 3.23 Å. By the cell's stress and the host's bulk modulus, each atom of Mo would shrink the crystal by 0.3 Å³, or 2% of a mean atom's volume. The Mo has next to no moment.", "On Ta the Mo would change the volume by −2.4 Å³, and has 8 W at 2.77 Å and 6 Ta at 3.23 Å.", "Its binding energy with a vacancy of W at 3.23 Å is 0.02 eV, which is too little to tell from none. There the Mo, which is on W, moves 0.01 Å away from the empty site. With other neighbours it is 0.01 eV for Ta at 2.79 Å. Each is counted from the solute and the vacancy in cells of their own, with every cell corrected for its strain. A lone vacancy takes 3.03 eV on W and 5.02 eV on Ta, in the growth for which the heat of solution is given. A kind that takes over 0.3 eV more than the cheapest is rare, and its binding doesn't count.", "No site between the atoms was calculated. Each cell was relaxed again after the Mo, or a lone vacancy's neighbour, had been pushed 0.3 Å off its place, so that no symmetry could hold it. That gained no more than 0.02 eV. A lower form may still have been missed. Zero-point motion and the entropy of vibrations are left out.", "The remaining notes are on the crystal's structure and ground state.", "The crystal lies 9 meV per atom above another structure of this formula, one from OQMD in space group Imma."]}, "run_times": {"this_property": ["Choice of a supercell: 4 s on 16 vCPUs (AMD EPYC).", "r²SCAN single point, 3 runs (2 atoms, 6,912 k-points): 8 to 10 s each on 4 vCPUs (Intel Xeon), summing to 28 s.", "r²SCAN single point, 14 runs: from 24 s (54 atoms, 3×3×3 k-mesh, spin-polarised) to 5.0 min (53 atoms, 256 k-points) on 16 vCPUs (Intel Xeon), summing to 20 min.", "r²SCAN relaxation in a fixed cell, 18 runs (3×3×3 k-mesh): from 10 s to 2.9 min (both of those: 53 atoms, 5 steps) on 16 vCPUs, summing to 19 min.", "Together these used 11 vCPU-hours.", "Its runs, timed or not, include those on the perfect crystal, but not any shared ones behind its elements' energies and its competing phases."]}}